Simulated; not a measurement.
{"formula": "K3Pr2DyTe6", "space_group": "C2/m", "property": "band gap", "method": {"name": "HSE06, without phonons or spin–orbit coupling, but for the values that name the coupling", "program": "our DFT code", "known_error": "In our tests on six semiconductors with 4f electrons in the core, HSE06's gap was narrower than the measured one, mostly an edge of absorption, by 0.35 eV on average and by up to 0.6."}, "notes": ["HSE06's band edges were sought on its k-mesh, at points where the ground state's bands lie at or near their edges, and where its own levels pointed to a narrower gap. So a place that symmetry doesn't fix is usually taken from those bands, and is only rough.", "Real 4f levels can lie within the gap, and absorb light below it.", "Coordinates of k are in the reciprocal axes of the conventional cell.", "The remaining notes are on the crystal's structure and ground state.", "Pr and Dy are calculated as trivalent, with their 4f electrons held in the core, so those moments and levels are left out. Their PAW files are pslibrary's, regenerated with an added f projector that was set by agreement with VASP.", "The ground state's values with spin–orbit coupling are our DFT code's without it, plus the changes that VASP finds in r²SCAN, since our DFT code can't add it with our PAW files that hold 4f electrons in the core."], "caution": "The crystal's structure or ground state is in some doubt; see the notes after the results.", "structure": {"cell": {"a": 7.901, "b": 13.686, "c": 8.527, "beta": 108.01}, "sites": [["K", "2a", 0, 0, 0], ["K", "4g", 0, 0.3303, 0], ["Pr", "4h", 0, 0.1662, 0.5], ["Dy", "2d", 0, 0.5, 0.5], ["Te", "4i", 0.249, 0, 0.7177], ["Te", "8j", 0.2341, 0.338, 0.7167]], "relaxed_in": "r²SCAN+rVV10", "starting_structure": "a calculated one from the Alexandria database"}, "values": {"band_gap_eV": 1.88, "gap_type": "indirect", "valence_top_at": "Γ", "conduction_bottom_at": "zone-boundary point k = (0, 1, 0)", "least_direct_gap_eV": 2.46, "least_direct_gap_at": "near k = (0, 0.84, 0)", "band_gap_with_spin_orbit_eV": 1.59, "least_direct_gap_with_spin_orbit_eV": 2.34}, "ground_state": {"method": "r²SCAN+rVV10", "program": "our DFT code", "energy_above_hull_meV_per_atom": 3, "band_gap_eV": 1.52, "band_gap_with_spin_orbit_eV": 1.23, "magnetic_order_without_4f_moments": "none"}, "notes_on_the_results": {"notes": ["The gap with spin–orbit coupling is HSE06's, less the 0.29 eV that the coupling takes from the gap in VASP's r²SCAN on this structure. That is only an estimate, and may be too wide, since VASP's band edges weren't searched for. The least direct gap with it is estimated in the same way. The coupling can't be added in our DFT code, since our PAW files with 4f electrons in the core are only scalar-relativistic.", "The remaining notes are on the crystal's structure and ground state.", "The ground state's band edges weren't searched for again with spin–orbit coupling, so its gap with that may be too wide."]}, "run_times": {"this_property": ["Our DFT code, HSE06 single point with band energies (12 atoms, 3×3×3 k-mesh, bands at 8 k-points): 7.6 min on 16 vCPUs (Intel Xeon)."]}}